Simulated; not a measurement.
{"formula": "GeSiO4", "space_group": "P3_121", "property": "shifts of the vibrations at Γ with pressure", "method": {"name": "harmonic modes at Γ, from force constants by perturbation theory in r²SCAN, in cells with 2% less and more volume, with the shape and atoms relaxed", "program": "The DFT code, with our own scripts for the modes and their slopes", "known_error": "In our tests on 14 insulators without moments, half of 62 measured slopes, all under 10 cm⁻¹ per GPa, were met within 0.4, and nine in ten within 1.1."}, "notes": ["A Grüneisen parameter is −d ln ν/d ln V, and a slope is that times the frequency over the bulk modulus, both at zero pressure and 0 K.", "In our tests, two codes' Grüneisen parameters differed by up to 0.15 for lines above 170 cm⁻¹, and mostly by up to 0.4 for those from 90 to 150, and none under 90 was compared. For a line near 90 cm⁻¹ that pressure softens fast, they were −5.9 and −4.4.", "Polar modes are taken at their transverse frequencies.", "The remaining notes are on the crystal's structure and ground state.", "The gap in r²SCAN is typically 20 to 30% too narrow, by our tests."], "structure": {"cell": {"a": 4.95, "c": 11.063}, "sites": [["Ge", "3a", 0.4577, 0, "1/3"], ["Si", "3b", 0.4588, 0, "5/6"], ["O", "6c", 0.1063, 0.7015, 0.2791], ["O", "6c", 0.1254, 0.7195, 0.7867]], "relaxed_in": "r²SCAN", "starting_structure": "an ordered model of a disordered alloy, made by putting other elements into a structure from the Materials Project or the Crystallography Open Database and relaxing it with the learned potential PET-OMat"}, "values": {"highest_mode_slope_cm-1_per_GPa": 0.7, "highest_mode_gruneisen_parameter": 0.02, "least_gruneisen_parameter_of_modes_from_50_cm-1": -0.13, "modes": [{"frequency_cm-1": 55, "symmetry": "A2", "allowed_in": "infrared", "gruneisen_parameter": 1.8, "slope_cm-1_per_GPa": 2.3, "kinetic_energy_and_motion": "O 49%, Ge 37%"}, {"frequency_cm-1": 116, "symmetry": "E", "allowed_in": "Raman and infrared", "gruneisen_parameter": 0.7, "slope_cm-1_per_GPa": 1.9, "kinetic_energy_and_motion": "Ge 50%, O 39%"}, {"frequency_cm-1": 128, "symmetry": "E", "allowed_in": "Raman and infrared", "gruneisen_parameter": 1.1, "slope_cm-1_per_GPa": 3.2, "kinetic_energy_and_motion": "O 93%"}, {"frequency_cm-1": 141, "symmetry": "A2", "allowed_in": "infrared", "gruneisen_parameter": 0.7, "slope_cm-1_per_GPa": 2.4, "kinetic_energy_and_motion": "O 82%, Ge 15%"}, {"frequency_cm-1": 152, "symmetry": "E", "allowed_in": "Raman and infrared", "gruneisen_parameter": 1.0, "slope_cm-1_per_GPa": 3.5, "kinetic_energy_and_motion": "O 58%, Ge 31%"}, {"frequency_cm-1": 170, "symmetry": "A1", "allowed_in": "Raman", "gruneisen_parameter": 0.06, "slope_cm-1_per_GPa": 0.2, "kinetic_energy_and_motion": "O 57%, Ge 39%"}, {"frequency_cm-1": 205, "symmetry": "A1", "allowed_in": "Raman", "gruneisen_parameter": 0.57, "slope_cm-1_per_GPa": 2.8, "kinetic_energy_and_motion": "O 40%, Ge 34%, Si 26%"}, {"frequency_cm-1": 223, "symmetry": "E", "allowed_in": "Raman and infrared", "gruneisen_parameter": 0.77, "slope_cm-1_per_GPa": 4.1, "kinetic_energy_and_motion": "O 84%"}, {"frequency_cm-1": 247, "symmetry": "E", "allowed_in": "Raman and infrared", "gruneisen_parameter": 0.91, "slope_cm-1_per_GPa": 5.3, "kinetic_energy_and_motion": "O 73%, Ge 26%"}, {"frequency_cm-1": 262, "symmetry": "A2", "allowed_in": "infrared", "gruneisen_parameter": 0.06, "slope_cm-1_per_GPa": 0.4, "kinetic_energy_and_motion": "O 78%, Ge 20%"}, {"frequency_cm-1": 279, "symmetry": "A1", "allowed_in": "Raman", "gruneisen_parameter": 1.15, "slope_cm-1_per_GPa": 7.6, "kinetic_energy_and_motion": "O 92%"}, {"frequency_cm-1": 285, "symmetry": "E", "allowed_in": "Raman and infrared", "gruneisen_parameter": -0.02, "slope_cm-1_per_GPa": -0.1, "kinetic_energy_and_motion": "O 60%, Ge 35%"}, {"frequency_cm-1": 355, "symmetry": "A2", "allowed_in": "infrared", "gruneisen_parameter": 0.48, "slope_cm-1_per_GPa": 4.0, "kinetic_energy_and_motion": "O 63%, Ge 19%, Si 18%"}, {"frequency_cm-1": 377, "symmetry": "A1", "allowed_in": "Raman", "gruneisen_parameter": 0.54, "slope_cm-1_per_GPa": 4.9, "kinetic_energy_and_motion": "O 89%"}, {"frequency_cm-1": 378, "symmetry": "E", "allowed_in": "Raman and infrared", "gruneisen_parameter": 0.1, "slope_cm-1_per_GPa": 0.9, "kinetic_energy_and_motion": "O 71%, Ge 20%"}, {"frequency_cm-1": 388, "symmetry": "E", "allowed_in": "Raman and infrared", "gruneisen_parameter": 0.43, "slope_cm-1_per_GPa": 4.0, "kinetic_energy_and_motion": "O 79%, Si 20%"}, {"frequency_cm-1": 418, "symmetry": "E", "allowed_in": "Raman and infrared", "gruneisen_parameter": 0.48, "slope_cm-1_per_GPa": 4.8, "kinetic_energy_and_motion": "O 79%, Si 16%"}, {"frequency_cm-1": 428, "symmetry": "A2", "allowed_in": "infrared", "gruneisen_parameter": 0.38, "slope_cm-1_per_GPa": 3.8, "kinetic_energy_and_motion": "O 64%, Ge 21%, Si 15%"}, {"frequency_cm-1": 448, "symmetry": "A1", "allowed_in": "Raman", "gruneisen_parameter": 0.93, "slope_cm-1_per_GPa": 9.9, "kinetic_energy_and_motion": "O 97%"}, {"frequency_cm-1": 476, "symmetry": "E", "allowed_in": "Raman and infrared", "gruneisen_parameter": 0.8, "slope_cm-1_per_GPa": 9.1, "kinetic_energy_and_motion": "O 66%, Ge 27%"}, {"frequency_cm-1": 607, "symmetry": "E", "allowed_in": "Raman and infrared", "gruneisen_parameter": 0.53, "slope_cm-1_per_GPa": 7.7, "kinetic_energy_and_motion": "Si 45%, O 43%"}, {"frequency_cm-1": 623, "symmetry": "A2", "allowed_in": "infrared", "gruneisen_parameter": 0.36, "slope_cm-1_per_GPa": 5.3, "kinetic_energy_and_motion": "Si 42%, O 37%, Ge 21%"}, {"frequency_cm-1": 652, "symmetry": "A2", "allowed_in": "infrared", "gruneisen_parameter": 0.6, "slope_cm-1_per_GPa": 9.3, "kinetic_energy_and_motion": "Si 41%, O 40%, Ge 19%"}, {"frequency_cm-1": 665, "symmetry": "A1", "allowed_in": "Raman", "gruneisen_parameter": 0.44, "slope_cm-1_per_GPa": 7.0, "kinetic_energy_and_motion": "O 47%, Si 37%, Ge 16%"}, {"frequency_cm-1": 667, "symmetry": "E", "allowed_in": "Raman and infrared", "gruneisen_parameter": 0.64, "slope_cm-1_per_GPa": 10.1, "kinetic_energy_and_motion": "O 53%, Si 32%"}, {"frequency_cm-1": 678, "symmetry": "E", "allowed_in": "Raman and infrared", "gruneisen_parameter": 0.5, "slope_cm-1_per_GPa": 8.0, "kinetic_energy_and_motion": "O 48%, Si 36%, Ge 16%"}, {"frequency_cm-1": 970, "symmetry": "A2", "allowed_in": "infrared", "gruneisen_parameter": 0.0, "slope_cm-1_per_GPa": 0.1, "kinetic_energy_and_motion": "O 75%, Si 23%; stretches Si–O and Ge–O"}, {"frequency_cm-1": 976, "symmetry": "E", "allowed_in": "Raman and infrared", "gruneisen_parameter": 0.02, "slope_cm-1_per_GPa": 0.5, "kinetic_energy_and_motion": "O 75%, Si 24%; stretches Si–O"}, {"frequency_cm-1": 989, "symmetry": "E", "allowed_in": "Raman and infrared", "gruneisen_parameter": 0.07, "slope_cm-1_per_GPa": 1.7, "kinetic_energy_and_motion": "O 76%, Si 22%; stretches Si–O and Ge–O"}, {"frequency_cm-1": 990, "symmetry": "A2", "allowed_in": "infrared", "gruneisen_parameter": 0.14, "slope_cm-1_per_GPa": 3.3, "kinetic_energy_and_motion": "O 74%, Si 24%; stretches Si–O"}, {"frequency_cm-1": 992, "symmetry": "A1", "allowed_in": "Raman", "gruneisen_parameter": 0.09, "slope_cm-1_per_GPa": 2.2, "kinetic_energy_and_motion": "O 78%, Si 20%; stretches Si–O and Ge–O"}, {"frequency_cm-1": 1032, "symmetry": "A1", "allowed_in": "Raman", "gruneisen_parameter": -0.13, "slope_cm-1_per_GPa": -3.1, "kinetic_energy_and_motion": "O 100%; stretches Ge–O and Si–O"}, {"frequency_cm-1": 1036, "symmetry": "E", "allowed_in": "Raman and infrared", "gruneisen_parameter": -0.09, "slope_cm-1_per_GPa": -2.1, "kinetic_energy_and_motion": "O 95%; stretches Ge–O and Si–O"}, {"frequency_cm-1": 1121, "symmetry": "E", "allowed_in": "Raman and infrared", "gruneisen_parameter": 0.02, "slope_cm-1_per_GPa": 0.7, "kinetic_energy_and_motion": "O 71%, Si 28%; stretches Si–O"}], "bulk_modulus_GPa": 42, "percent_change_of_axes_for_1_percent_of_volume": {"a": 0.39, "c": 0.21}}, "ground_state": {"method": "r²SCAN", "program": "dft", "energy_above_hull_meV_per_atom": 41, "magnetic_order": "none"}, "notes_on_the_results": {"notes": ["A separate calculation of its harmonic spectrum, by frozen waves, found no imaginary mode at its own wavevectors."]}, "run_times": {"this_property": ["r²SCAN relaxation in a fixed cell, 5 runs (18 atoms, 243 k-points): from 10 s (3 steps) to 16 s (5 steps) on 16 vCPUs (AMD EPYC), summing to 60 s.", "r²SCAN DFPT Γ-point phonons with their ground state, 3 runs (18 atoms, 50 k-points): 23 to 28 s each on 16 vCPUs (AMD EPYC), summing to 77 s.", "Together these used 37 vCPU-minutes."]}}